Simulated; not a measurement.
{"formula": "Ca2Pd4Ge3", "space_group": "Cmce", "property": "Bader charges", "method": {"name": "r²SCAN, with Bader's analysis of the density", "program": "our DFT code", "known_error": "In our tests on over 100 crystals, our DFT code's and VASP's mean charges of an element differed by 0.01 e in the median, and by about 0.3 e at most, in perchlorates, where our DFT code's match a calculation with all the electrons."}, "notes": ["Sites are numbered by element in the order of the structure's list, and are given only where an element's atoms differ by 0.05 e or more.", "A Bader charge is not an oxidation state: in a salt it's usually smaller, and in an alloy it also counts how the atoms share the space.", "Our own script averages the atoms' charges, and gives any maximum of the density on a bond between two like atoms of a non-metal or metalloid to those atoms.", "Electrons between the atoms, as in an electride, count as an atom's unless the density has a maximum there."], "structure": {"cell": {"a": 5.694, "b": 15.198, "c": 7.478}, "sites": [["Ca", "8f", 0, 0.1037, 0.4078], ["Pd", "8e", 0.25, 0.4309, 0.25], ["Pd", "8f", 0, 0.1789, 0.0139], ["Ge", "4a", 0, 0, 0], ["Ge", "8e", 0.25, 0.2633, 0.25]], "relaxed_in": "r²SCAN", "starting_structure": "a calculated one from the Alexandria database"}, "values": {"mean_charges_e": {"Ca": 1.39, "Pd": -0.65, "Ge": -0.06}, "charges_of_unlike_sites_e": {"Ge1": -0.2, "Ge2": 0.01}, "mean_basin_volumes_Å3": {"Ca": 13.2, "Pd": 20.4, "Ge": 17.9}}, "ground_state": {"method": "r²SCAN", "program": "our DFT code", "energy_above_hull_meV_per_atom": 52, "magnetic_order": "none"}, "run_times": {"this_property": ["Our DFT code, r²SCAN single point with Bader charges (18 atoms, 320 k-points): 21 s on 16 vCPUs (AMD EPYC)."]}}